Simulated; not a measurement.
{"subject": "Diffusion of Mo in place of Cu, with one Cu vacancy, along the (211) twin boundary of CuAl2 (θ phase)", "series": ["Vacancies, alone or with a guest, diffusing along the (211) twin boundary of CuAl2 (θ phase), in which the moving element changes", "Diffusion of Mo in place of Cu, with one Cu vacancy, along grain boundaries of CuAl2 (θ phase), in which the boundary changes"], "method": "Plane-wave PAW r²SCAN in our DFT code, at a cutoff of 450 eV, with no spin–orbit coupling, zero-point energy, tunnelling or entropy. The periodic cell has 144 sites and one defect, 8.4 Å from its images. Its size is fixed, as are the atoms at its second boundary, 14.1 Å away. The perfect crystal's cell has 96 sites, and meshes that are about as dense. A learned potential proposed the defect's forms and the hops between them, some of several atoms at once, within about 4.5 Å of the boundary. An optimiser of ours then relaxed on r²SCAN's forces the forms that might be lowest, and the forms and saddles of the lowest routes, aiming at 0.03 eV/Å, on 5 k-points and with a Gaussian smearing of 0.25 eV. It passed by those of the host's hops that the potential, corrected by the case's DFT results, put about 0.3 eV or more under their route's top. Hops in which atoms pass from site to site in a ring round the cell, or that take an antisite about half its width from the rest of the defect, were left out. Each relaxed hop was traced from end to end, in steps that move no atom by more than about 1 Å, so a short one may have no points but its ends and its top. No frequencies were calculated. Each energy is a single point on 27 k-points, with a search for lower electronic states, extrapolated from a smearing of 0.15 eV. There the program solves a few k-points and interpolates to the rest, and the search's trials take a coarser mesh. The other methods are such single points on r²SCAN's deciding structures, on 27 k-points, scaled to their own volume of CuAl2: PBEsol (360 eV, lengths × 1.0011) and RPBE (360 eV, lengths × 1.0199). Lengths, charges and moments are r²SCAN's. A route is a chain of hops that carries Mo on without end, at least partly along the named direction, and its migration barrier is its highest point over that defect's lowest form. A guest and its vacancy or extra atom travel together, within about half the cell's width, so routes on which they part are left out. Of the host's atoms only Cu was sent from site to site, so forms and routes with antisites weren't sought, though any that turned up count. They could raise or lower the barrier. Each migration barrier counts from the lowest state in its own cell, so where the boundary binds the mover it can have a higher one than the crystal and still carry more.", "known_errors": "In random cases without a gap, a second search, twice as hard and on another potential, changed the easiest direction's value by 0.03 eV on average (2% of the mean value), and by over 0.1 eV in 4 of 32, and the other direction's by 0.02 eV on average (1% of the mean value), and by over 0.1 eV in 3 of 32. In tests, mostly of metals' grain boundaries, a new search in a cell of about twice the area changed the easiest direction's value by 0.15 eV on average (8% of the mean value), and by over 0.1 eV in 7 of 12, and the other direction's by 0.13 eV on average (6% of the mean value), and by over 0.1 eV in 3 of 11. One ordered boundary or interface at 0 K isn't a real one, which is more disordered and has many routes. ", "lab_check": "Too few measurements could be compared to pass or fail our migration barriers in conducting compounds. The mean error of r²SCAN was 1.56 eV for 3 loosely measured activation energies of guests in films of TiN (205% of their size, with all of ours too high). Such measurements disagree widely, and a film may have open gaps between its grains.", "clean_boundary": {"method": "r²SCAN", "crystal": "θ phase", "disorientation_deg": 68.16, "energy_J_m2": 0.283, "excess_volume_A": -0.0, "work_of_separation_J_m2": 2.2, "roomiest_hole_radius_A": 2.11, "roomiest_hole_radius_in_the_bulk_A": 1.85, "repeat_in_coincidence_cells": 1, "found_by": "A search of 873 trials on interatomic potentials, ranked by the learned PET-MAD, varied the grains' slide, the boundary's number of atoms and its repeat, at the crystal's composition. r²SCAN relaxed the lowest candidates, and this is the lowest of those that ended soundly, or the simplest that ties with it."}, "doubts": ["At the boundary a lone Cu vacancy's lowest route passes through antisites in r²SCAN. Those weren't sought systematically beside the guest, so the guest's barrier may be too high, and its values don't compare with that vacancy's.", "Some of these results are doubtful; see the notes after them."], "in_the_perfect_crystal": [{"defect": "Mo in place of Cu, with one Cu vacancy", "searched": {"PET-MAD": {"starts": 111, "forms": 50, "paths": 386}, "r²SCAN": {"forms": 16, "paths": 7, "further_tops_looked_at": 30}}, "forms": [{"form": "A", "Mo": {"neighbours_A": {"Al": [2.52, 2.65, 2.65, 2.79, 2.79, 2.88, 2.88, 2.89, 2.89, 3.23], "Cu": [2.95, 2.95]}, "next_atom_beyond_those_A": 3.47, "Voronoi_volume_A3": 15.9, "from_the_nearest_Cu_site_A": 2.98, "moment_muB": 0.0}, "antisites": ["Al on Cu, 2.6 Å from the empty site"], "atoms_between_sites": ["Al", "Al", "Mo"], "element_of_the_empty_site": "Al", "emptiest_Cu_site_before_it_was_emptied": {"neighbours_A": {"Cu": [2.4, 2.4], "Al": [2.56, 2.56, 2.56, 2.56, 2.56, 2.56, 2.56, 2.56]}, "next_atom_beyond_those_A": 4.24, "Voronoi_volume_A3": 12.1}, "nearest_atom_to_that_site_now_A": 0.69, "Mo_to_that_A": 2.99, "host_atoms_well_off_their_sites": 2, "over_the_lowest_form_eV": {"r²SCAN": 0.0}}, {"form": "B", "Mo": {"neighbours_A": {"Cu": [2.48, 2.48], "Al": [2.59, 2.59, 2.6, 2.6, 2.61, 2.61, 2.63, 2.63]}, "next_atom_beyond_those_A": 4.22, "Voronoi_volume_A3": 12.9, "from_the_nearest_Cu_site_A": 0.09, "Bader_charge_e": -2.93, "moment_muB": 0.0}, "emptiest_Cu_site_before_it_was_emptied": {"neighbours_A": {"Cu": [2.4, 2.4], "Al": [2.56, 2.56, 2.56, 2.56, 2.56, 2.56, 2.56, 2.56]}, "next_atom_beyond_those_A": 4.24, "Voronoi_volume_A3": 12.1}, "nearest_atom_to_that_site_now_A": 2.34, "Mo_to_that_A": 4.16, "over_the_lowest_form_eV": {"r²SCAN": 0.44}}], "main_hops": [{"hop": 1, "between_forms": ["one that isn't listed", "one that isn't listed"], "atoms_that_move_A": [["Al", 2.25]], "Al_at_the_top": {"neighbours_A": {"Cu": [2.35, 2.81], "Al": [2.58, 2.58, 2.75, 3.06], "Mo": [2.7]}, "next_atom_beyond_those_A": 3.22, "Voronoi_volume_A3": 17.5, "moment_muB": 0.0}, "top_over_the_lowest_form_eV": {"r²SCAN": 0.97}}, {"hop": 2, "between_forms": ["one that isn't listed", "one that isn't listed"], "atoms_that_move_A": [["Al", 2.52], ["Al", 2.42]], "Al_at_the_top": {"neighbours_A": {"Cu": [2.37, 2.44], "Mo": [2.62], "Al": [2.64, 2.64, 2.64, 2.76, 2.76, 2.77, 2.92]}, "next_atom_beyond_those_A": 3.92, "Voronoi_volume_A3": 14.7, "moment_muB": 0.0}, "top_over_the_lowest_form_eV": {"r²SCAN": 1.0}}, {"hop": 3, "between_forms": ["A", "B"], "atoms_that_move_A": [["Mo", 2.94], ["Al", 2.04], ["Al", 2.03]], "Mo_at_the_top": {"neighbours_A": {"Al": [2.55, 2.58, 2.69, 2.75, 2.76, 2.99, 3.12], "Cu": [2.57, 2.82]}, "next_atom_beyond_those_A": 3.3, "Voronoi_volume_A3": 16.9, "moment_muB": 0.0}, "top_over_its_two_ends_eV": {"r²SCAN": [1.05, 0.61]}, "top_over_the_lowest_form_eV": {"r²SCAN": 1.05}}], "lowest_route_in_any_direction": {"hops_in_a_repeat": 12, "repeat_A": 4.8, "highest_hop": 3, "migration_barrier_eV": {"r²SCAN": 1.05, "PBEsol": 0.92, "RPBE": 0.85}}}], "at_the_boundary": [{"defect": "Mo in place of Cu, with one Cu vacancy", "searched": {"PET-MAD": {"starts": 542, "forms": 380, "paths": 589}, "r²SCAN": {"forms": 13, "paths": 5, "further_tops_looked_at": 5}}, "forms": [{"form": "A", "Mo": {"height_A": 0.77, "neighbours_A": {"Al": [2.5, 2.58, 2.62, 2.74, 2.74, 2.75, 2.77, 2.88], "Cu": [2.73, 2.84]}, "next_atom_beyond_those_A": 3.18, "Voronoi_volume_A3": 15.3, "from_the_nearest_Cu_site_A": 2.6, "moment_muB": 0.0}, "antisites": ["Al on Cu, 2.4 Å from the empty site"], "atoms_between_sites": ["Mo"], "element_of_the_empty_site": "Cu", "emptiest_Cu_site_before_it_was_emptied": {"height_A": 1.82, "neighbours_A": {"Cu": [2.38, 2.46], "Al": [2.49, 2.52, 2.55, 2.57, 2.57, 2.61, 2.62, 2.71]}, "next_atom_beyond_those_A": 3.57, "Voronoi_volume_A3": 12.7}, "nearest_atom_to_that_site_now_A": 1.87, "Mo_to_that_A": 2.95, "host_atoms_well_off_their_sites": 1, "over_the_lowest_form_eV": {"r²SCAN": 0.0}}, {"form": "B", "Mo": {"height_A": 1.38, "neighbours_A": {"Al": [2.56, 2.59, 2.6, 2.65, 2.65, 2.67, 2.78, 2.83, 2.84], "Cu": [2.81]}, "next_atom_beyond_those_A": 3.37, "Voronoi_volume_A3": 15.5, "from_the_nearest_Cu_site_A": 0.49, "moment_muB": -0.0}, "emptiest_Cu_site_before_it_was_emptied": {"height_A": 0.71, "neighbours_A": {"Cu": [2.38, 2.42, 2.47], "Al": [2.54, 2.55, 2.56, 2.57, 2.64, 2.67, 2.78]}, "next_atom_beyond_those_A": 3.09, "Voronoi_volume_A3": 12.7}, "nearest_atom_to_that_site_now_A": 2.08, "Mo_to_that_A": 2.08, "over_the_lowest_form_eV": {"r²SCAN": 0.0}}, {"form": "C", "Mo": {"height_A": 1.67, "neighbours_A": {"Al": [2.58, 2.58, 2.7, 2.79, 2.79, 2.84, 2.86, 2.87, 2.99, 3.06, 3.19], "Cu": [2.77, 2.78]}, "next_atom_beyond_those_A": 3.99, "Voronoi_volume_A3": 15.2, "from_the_nearest_Cu_site_A": 2.61, "moment_muB": 0.0}, "antisites": ["Al on Cu, 2.4 Å from the empty site", "Mo on Al, 2.6 Å from the empty site"], "element_of_the_empty_site": "Cu", "emptiest_Cu_site_before_it_was_emptied": {"height_A": 1.82, "neighbours_A": {"Cu": [2.38, 2.46], "Al": [2.49, 2.52, 2.55, 2.57, 2.57, 2.61, 2.62, 2.71]}, "next_atom_beyond_those_A": 3.57, "Voronoi_volume_A3": 12.7}, "nearest_atom_to_that_site_now_A": 2.05, "Mo_to_that_A": 2.72, "host_atoms_well_off_their_sites": 1, "over_the_lowest_form_eV": {"r²SCAN": 0.07}}, {"form": "D", "Mo": {"height_A": 0.88, "neighbours_A": {"Al": [2.48, 2.6, 2.63, 2.68, 2.69, 2.72, 2.87, 3.07, 3.14], "Cu": [2.73, 3.1, 3.19]}, "next_atom_beyond_those_A": 3.52, "Voronoi_volume_A3": 16.1, "from_the_nearest_Cu_site_A": 2.59, "Bader_charge_e": -2.28, "moment_muB": -0.0}, "antisites": ["Al on Cu, 4.9 Å from the empty site"], "atoms_between_sites": ["Mo"], "element_of_the_empty_site": "Cu", "emptiest_Cu_site_before_it_was_emptied": {"height_A": 1.82, "neighbours_A": {"Cu": [2.38, 2.46], "Al": [2.49, 2.52, 2.55, 2.57, 2.57, 2.61, 2.62, 2.71]}, "next_atom_beyond_those_A": 3.57, "Voronoi_volume_A3": 12.7}, "nearest_atom_to_that_site_now_A": 0.2, "Mo_to_that_A": 2.78, "host_atoms_well_off_their_sites": 1, "over_the_lowest_form_eV": {"r²SCAN": 0.68}}], "main_hops": [{"hop": 1, "between_forms": ["B", "A"], "atoms_that_move_A": [["Mo", 2.95], ["Al", 2.16]], "Mo_at_the_top": {"height_A": 2.1, "neighbours_A": {"Al": [2.5, 2.5, 2.53, 2.64, 2.77, 2.79, 2.92], "Cu": [2.75]}, "next_atom_beyond_those_A": 3.13, "Voronoi_volume_A3": 16.7, "moment_muB": 0.0}, "top_over_its_two_ends_eV": {"r²SCAN": [1.53, 1.53]}, "top_over_the_lowest_form_eV": {"r²SCAN": 1.53}}, {"hop": 2, "between_forms": ["D", "A"], "atoms_that_move_A": [["Cu", 4.09], ["Al", 1.85]], "Cu_at_the_top": {"height_A": 1.62, "neighbours_A": {"Al": [2.31, 2.35, 2.47, 2.58, 2.67, 2.87], "Mo": [2.74]}, "next_atom_beyond_those_A": 2.97, "Voronoi_volume_A3": 15.4, "moment_muB": 0.0}, "top_over_its_two_ends_eV": {"r²SCAN": [0.95, 1.63]}, "top_over_the_lowest_form_eV": {"r²SCAN": 1.63}}], "lowest_route_along_[01-1]": {"hops_in_a_repeat": 12, "repeat_A": {"[01-1]": 0.84, "normal to [01-1]": 4.8}, "highest_hop": 2, "migration_barrier_eV": {"r²SCAN": 1.63, "PBEsol": 1.68, "RPBE": 1.42}}, "lowest_route_along_the_normal_to_[01-1]": {"hops_in_a_repeat": 12, "repeat_A": {"[01-1]": 0.84, "normal to [01-1]": 4.8}, "highest_hop": 2, "migration_barrier_eV": {"r²SCAN": 1.63, "PBEsol": 1.68, "RPBE": 1.42}}}], "result": {"in the perfect crystal": {"migration_barrier_eV": {"r²SCAN": 1.05, "PBEsol": 0.92, "RPBE": 0.85}}, "along [01-1]": {"migration_barrier_eV": {"r²SCAN": 1.63, "PBEsol": 1.68, "RPBE": 1.42}}, "along the normal to [01-1]": {"migration_barrier_eV": {"r²SCAN": 1.63, "PBEsol": 1.68, "RPBE": 1.42}}, "easiest_top_over_the_lowest_state_in_the_perfect_crystal_eV": {"r²SCAN": 0.77, "PBEsol": 0.65, "RPBE": 0.47}, "easiest_direction_less_the_perfect_crystal_eV": {"r²SCAN": 0.58, "PBEsol": 0.76, "RPBE": 0.56}, "with_the_segregation_energy_counted": {"about": "That difference plus the segregation energy is the change in the activation energy of the flux that this defect carries, while it's dilute and in equilibrium with the perfect crystal. A strongly bound one soon fills its sites, and then gains less. Another defect may carry more.", "easiest_direction_less_the_perfect_crystal_eV": {"r²SCAN": -0.28, "PBEsol": -0.27, "RPBE": -0.38}, "agreement": "The methods agree on the sign. In r²SCAN, PBEsol and RPBE that flux has a lower activation energy along the boundary. They span 0.11 eV, or 29% of the largest."}, "second_code": "On the same structures and the relaxations' k-points, r²SCAN gives the easiest route a migration barrier of 1.64 eV in our DFT code and 1.62 eV in VASP, 1% apart.", "log10_rates": {"about": "The common logarithm of (kT/h) exp(−E/kT), per second, with that migration barrier as E. The prefactor is assumed, and entropies and correlation are left out, so it may be off by a few powers of ten. It's for a defect that is already there.", "at_100_C": {"easiest direction": {"r²SCAN": -9.1, "PBEsol": -9.8, "RPBE": -6.3, "spread": 3.5}, "perfect crystal": {"r²SCAN": -1.3, "PBEsol": 0.5, "RPBE": 1.4, "spread": 2.7}}, "at_400_C": {"easiest direction": {"r²SCAN": 0.9, "PBEsol": 0.6, "RPBE": 2.5, "spread": 1.9}, "perfect crystal": {"r²SCAN": 5.3, "PBEsol": 6.3, "RPBE": 6.8, "spread": 1.5}}}}, "structures": {"of": "Mo in place of Cu, with one Cu vacancy, at the boundary, relaxed in r²SCAN", "cell_A": [[6.8402, -4.8015, 0.0], [1.689, 9.603, 0.0], [0.0, 0.0, 28.1067]], "boundary_at_z_A": 14.05, "symbols": "Al Al Al Al Al Al Al Al Al Al Al Al Al Al Al Al Cu Cu Cu Cu Cu Cu Cu Cu Al Al Al Al Al Al Al Al Al Al Al Al Al Al Al Al Al Al Al Al Al Al Al Al Al Al Al Al Al Al Al Al Al Al Al Al Al Al Al Al Al Al Al Al Al Al Al Al Al Al Al Al Al Al Al Al Al Al Al Al Al Al Al Al Al Al Al Al Al Al Al Al Al Al Al Al Al Al Al Al Cu Cu Cu Cu Cu Cu Cu Cu Cu Cu Cu Cu Cu Cu Cu Cu Cu Cu Cu Cu Cu Cu Cu Cu Cu Cu Cu Cu Cu Cu Cu Cu Cu Cu Cu Cu Cu Cu Mo", "lowest_form_A": [[5.3, 4.05, 1.02], [6.82, 1.18, 1.32], [2.38, 4.43, 1.5], [3.8, 1.88, 1.7], [5.43, 0.67, 26.75], [0.71, 0.08, 27.03], [3.82, 3.08, 27.09], [7.02, 2.82, 27.39], [6.14, 8.85, 1.02], [7.67, 5.98, 1.32], [3.22, 9.23, 1.5], [4.64, 6.68, 1.7], [6.27, 5.47, 26.75], [1.55, 4.88, 27.03], [4.67, 7.88, 27.09], [7.87, 7.62, 27.39], [1.46, 2.08, 0.71], [7.63, 3.55, 1.82], [1.59, 2.34, 26.37], [3.09, 0.71, 27.65], [2.31, 6.88, 0.71], [8.48, 8.35, 1.82], [2.43, 7.14, 26.37], [3.93, 5.51, 27.65], [1.45, 2.04, 3.26], [3.84, 4.21, 3.67], [6.15, 2.6, 3.7], [8.48, 4.7, 4.0], [5.3, 0.18, 5.59], [7.65, 2.32, 5.92], [2.3, 0.71, 6.06], [4.65, 2.87, 6.34], [2.28, 3.09, 7.94], [3.8, 0.43, 8.27], [6.98, 3.63, 8.34], [0.79, 0.94, 8.68], [6.13, 1.26, 10.26], [0.78, 3.39, 10.55], [3.21, 1.72, 10.66], [5.5, 3.94, 10.98], [3.24, 4.29, 12.48], [7.87, 4.71, 13.07], [4.63, 1.74, 13.03], [1.77, 1.99, 12.96], [3.07, 0.82, 15.06], [-0.07, 2.51, 14.89], [6.26, 0.36, 15.61], [4.83, 2.9, 15.9], [7.17, 2.75, 17.37], [4.63, 0.64, 17.78], [2.18, 2.29, 17.27], [0.1, 0.18, 18.06], [3.27, 4.6, 19.71], [0.99, 2.46, 19.87], [6.27, 4.07, 20.17], [3.92, 1.91, 20.44], [6.26, 1.67, 22.04], [4.74, 4.32, 22.38], [1.57, 1.15, 22.42], [7.74, 3.82, 22.76], [2.41, 3.51, 24.33], [7.74, 1.41, 24.61], [5.37, 3.02, 24.82], [3.07, 0.82, 25.09], [2.29, 6.84, 3.26], [4.69, 9.01, 3.67], [7.0, 7.4, 3.7], [9.32, 9.49, 4.0], [6.14, 4.99, 5.6], [8.48, 7.13, 5.93], [3.15, 5.52, 6.05], [5.49, 7.65, 6.34], [3.14, 7.9, 7.94], [4.64, 5.26, 8.27], [7.81, 8.44, 8.36], [1.64, 5.79, 8.66], [6.95, 6.06, 10.28], [1.62, 8.16, 10.56], [4.01, 6.55, 10.75], [6.34, 8.73, 11.05], [4.01, 8.91, 12.71], [8.99, 9.41, 13.14], [5.56, 6.54, 13.04], [2.35, 6.75, 13.4], [4.18, 5.63, 15.21], [2.56, 8.5, 15.42], [6.98, 5.11, 15.64], [5.68, 7.83, 15.8], [7.87, 7.62, 17.48], [5.53, 5.42, 17.83], [3.24, 7.04, 17.78], [0.95, 4.91, 18.08], [4.1, 9.43, 19.69], [1.77, 7.27, 20.01], [7.11, 8.88, 20.14], [4.73, 6.74, 20.45], [7.1, 6.48, 22.05], [5.6, 9.12, 22.36], [2.42, 5.94, 22.42], [8.6, 8.62, 22.77], [3.26, 8.32, 24.34], [8.58, 6.22, 24.62], [6.22, 7.82, 24.83], [3.92, 5.61, 25.09], [5.32, 0.28, 3.05], [3.8, 1.73, 4.24], [2.29, 3.18, 5.4], [8.48, 4.65, 6.55], [6.14, 1.31, 7.7], [4.64, 2.78, 8.86], [3.13, 4.24, 10.03], [0.75, 0.84, 11.18], [6.92, 2.43, 12.38], [5.42, 4.09, 13.66], [7.11, 2.73, 14.81], [3.26, 4.55, 17.22], [4.78, 3.07, 18.38], [6.28, 1.61, 19.49], [0.09, 0.16, 20.62], [2.4, 3.45, 21.79], [3.91, 1.99, 22.97], [5.4, 0.54, 24.18], [7.75, 3.89, 25.31], [6.17, 5.08, 3.05], [4.64, 6.53, 4.23], [3.14, 7.99, 5.39], [9.32, 9.45, 6.55], [6.98, 6.11, 7.72], [5.48, 7.57, 8.88], [3.99, 8.99, 10.1], [1.61, 5.74, 11.21], [7.84, 7.22, 12.39], [6.48, 8.9, 13.69], [1.81, 6.02, 15.89], [4.05, 9.37, 17.13], [5.57, 7.9, 18.34], [7.08, 6.41, 19.52], [0.92, 4.93, 20.64], [3.25, 8.28, 21.82], [4.76, 6.8, 22.99], [6.25, 5.35, 24.18], [8.6, 8.7, 25.32], [2.51, 3.49, 14.82]], "top_of_the_easiest_route_A": [[5.3, 4.05, 1.02], [6.82, 1.18, 1.32], [2.38, 4.43, 1.5], [3.8, 1.88, 1.7], [5.43, 0.67, 26.75], [0.71, 0.08, 27.03], [3.82, 3.08, 27.09], [7.02, 2.82, 27.39], [6.14, 8.85, 1.02], [7.67, 5.98, 1.32], [3.22, 9.23, 1.5], [4.64, 6.68, 1.7], [6.27, 5.47, 26.75], [1.55, 4.88, 27.03], [4.67, 7.88, 27.09], [7.87, 7.62, 27.39], [1.46, 2.08, 0.71], [7.63, 3.55, 1.82], [1.59, 2.34, 26.37], [3.09, 0.71, 27.65], [2.31, 6.88, 0.71], [8.48, 8.35, 1.82], [2.43, 7.14, 26.37], [3.93, 5.51, 27.65], [1.44, 2.03, 3.26], [3.84, 4.2, 3.67], [6.14, 2.6, 3.7], [8.47, 4.69, 4.0], [5.27, 0.18, 5.59], [7.61, 2.33, 5.92], [2.27, 0.72, 6.04], [4.61, 2.85, 6.33], [2.25, 3.09, 7.92], [3.74, 0.46, 8.28], [6.92, 3.64, 8.34], [0.74, 1.0, 8.69], [6.05, 1.24, 10.27], [0.71, 3.35, 10.59], [3.09, 1.78, 10.75], [5.44, 3.94, 10.99], [3.18, 4.17, 12.62], [8.24, 4.4, 13.23], [4.67, 1.79, 13.03], [1.44, 2.12, 13.28], [3.1, 0.97, 15.14], [1.92, 3.64, 15.36], [6.06, 0.55, 15.52], [4.92, 3.06, 15.79], [7.04, 2.66, 17.6], [4.76, 0.66, 17.84], [2.47, 2.28, 17.77], [0.18, 0.08, 17.91], [3.3, 4.64, 19.71], [1.0, 2.47, 20.02], [6.3, 4.13, 20.11], [3.9, 1.95, 20.46], [6.29, 1.69, 22.09], [4.8, 4.32, 22.36], [1.61, 1.14, 22.42], [7.78, 3.83, 22.76], [2.44, 3.51, 24.36], [7.75, 1.42, 24.62], [5.39, 3.02, 24.83], [3.08, 0.81, 25.09], [2.29, 6.84, 3.26], [4.68, 9.01, 3.68], [6.98, 7.4, 3.7], [9.31, 9.5, 4.0], [6.12, 4.98, 5.6], [8.46, 7.12, 5.93], [3.11, 5.52, 6.05], [5.46, 7.68, 6.34], [3.09, 7.91, 7.95], [4.61, 5.24, 8.26], [7.78, 8.43, 8.35], [1.59, 5.76, 8.66], [6.91, 6.08, 10.27], [1.56, 8.21, 10.55], [3.9, 6.54, 10.59], [6.29, 8.73, 11.02], [4.04, 9.23, 12.55], [8.59, 9.57, 12.95], [5.2, 6.67, 12.9], [2.47, 6.73, 13.08], [4.22, 5.7, 15.12], [1.71, 6.33, 15.7], [6.94, 5.89, 14.93], [5.78, 8.0, 15.95], [8.13, 7.58, 17.3], [5.82, 5.39, 17.52], [3.43, 7.17, 17.61], [1.0, 4.92, 18.12], [4.14, 9.41, 19.69], [1.87, 7.27, 19.91], [7.18, 8.85, 20.17], [4.83, 6.73, 20.4], [7.14, 6.46, 22.01], [5.62, 9.12, 22.36], [2.46, 5.95, 22.44], [8.62, 8.6, 22.76], [3.28, 8.3, 24.33], [8.6, 6.22, 24.6], [6.22, 7.82, 24.83], [3.94, 5.63, 25.09], [5.32, 0.28, 3.05], [3.79, 1.73, 4.22], [2.27, 3.18, 5.38], [8.45, 4.65, 6.55], [6.1, 1.3, 7.73], [4.58, 2.77, 8.87], [3.08, 4.2, 10.05], [0.68, 0.94, 11.24], [5.58, 4.16, 13.6], [6.93, 2.44, 12.35], [3.3, 4.64, 17.12], [4.77, 3.15, 18.37], [6.25, 1.62, 19.61], [0.12, 0.12, 20.61], [2.45, 3.48, 21.85], [3.94, 1.99, 22.99], [5.42, 0.54, 24.18], [7.76, 3.9, 25.31], [6.16, 5.09, 3.06], [4.63, 6.53, 4.24], [3.11, 7.98, 5.4], [9.29, 9.45, 6.54], [6.94, 6.11, 7.7], [5.43, 7.6, 8.87], [3.92, 9.06, 10.07], [1.54, 5.66, 11.17], [7.62, 7.13, 12.51], [6.19, 8.94, 13.66], [8.16, 7.9, 14.82], [0.84, 8.64, 15.68], [4.17, 9.48, 17.2], [5.72, 7.9, 18.38], [7.23, 6.39, 19.4], [0.98, 4.96, 20.66], [3.29, 8.26, 21.79], [4.8, 6.79, 22.96], [6.27, 5.35, 24.18], [8.6, 8.69, 25.31], [1.74, -1.38, 14.87]]}, "notes_on_the_results": {"doubts": ["For Mo in place of Cu, with one Cu vacancy, at the boundary: its lowest form has an atom on another element's site, and might come apart. Such forms weren't sought systematically, so other cells may have one that was missed.", "For Mo in place of Cu, with one Cu vacancy, at the boundary: its route along [01-1] passes a form with an atom on another element's site, and such routes weren't sought systematically.", "For Mo in place of Cu, with one Cu vacancy, at the boundary: its route along the normal to [01-1] passes a form with an atom on another element's site, and such routes weren't sought systematically.", "For Mo in place of Cu, with one Cu vacancy, in the perfect crystal: its lowest form has an atom on another element's site, and might come apart. Such forms weren't sought systematically, so other cells may have one that was missed. In r²SCAN, at the relaxations' settings, it lies 0.31 eV under the lowest relaxed form with none, from which its barriers would be that much lower.", "For Mo in place of Cu, with one Cu vacancy, in the perfect crystal: its route in any direction passes a form with an atom on another element's site, and such routes weren't sought systematically."]}, "run_times": ["search for forms and paths on the learned potential PET-MAD, 2 runs (95 to 143 atoms): 38 to 5,685 s each on 16 vCPUs (AMD EPYC, Intel Xeon).", "r²SCAN relaxations of forms, paths and saddles in our DFT code, 16 runs (95 to 143 atoms): 10 to 166 s each on one H100.", "force constants on the learned potential PET-MAD, from which DFT's optimiser starts, 12 runs (95 to 143 atoms): 25 to 124 s each on 8 vCPUs (AMD EPYC, Intel Xeon).", "search for forms and paths on the learned potential PET-MAD, 22 runs (95 to 143 atoms): 3 to 3,744 s each on 8 vCPUs (AMD EPYC, Intel Xeon).", "r²SCAN single point, with a search for lower electronic states, in our DFT code, 11 runs (95 to 143 atoms): 21 to 40 s each on one H100.", "PBEsol stresses of the perfect crystal, for its lattice, in our DFT code (6 atoms): 51 s on 16 vCPUs (AMD EPYC).", "PBEsol single point, with a search for lower electronic states, in our DFT code, 6 runs (95 to 143 atoms): 16 to 22 s each on one H100.", "RPBE stresses of the perfect crystal, for its lattice, in our DFT code (6 atoms): 49 s on 16 vCPUs (AMD EPYC).", "RPBE single point, with a search for lower electronic states, in our DFT code, 6 runs (95 to 143 atoms): 17 to 37 s each on one H100.", "r²SCAN single point, with a search for lower electronic states, in our DFT code (144 atoms): 30 s on one H200.", "PBEsol single point, with a search for lower electronic states, in our DFT code (144 atoms): 15 s on one H200.", "RPBE single point, with a search for lower electronic states, in our DFT code (144 atoms): 20 s on one H200.", "r²SCAN relaxations of forms, paths and saddles in our DFT code, 29 runs (95 atoms): 140 to 5,006 s each on 8 vCPUs (AMD EPYC 9755).", "r²SCAN single point, with a search for lower electronic states, in our DFT code (96 atoms): 247 s on 8 vCPUs (AMD EPYC).", "PBEsol single point, with a search for lower electronic states, in our DFT code (96 atoms): 120 s on 8 vCPUs (AMD EPYC).", "RPBE single point, with a search for lower electronic states, in our DFT code (96 atoms): 129 s on 8 vCPUs (AMD EPYC)."]}